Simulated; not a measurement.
{"formula": "Rh2Pt3Cu3", "space_group": "Immm", "property": "plasma frequency and Fermi velocity", "method": {"name": "r²SCAN", "program": "The DFT code and BoltzTraP2 26.3.1", "known_error": "In our tests on 28 metals, its plasma frequencies missed the measured ones by 13% in the median and were mostly too high, most of all in the magnets Fe and FeSn, at 1.7 and 2.6 times the measured."}, "notes": ["BoltzTraP2 interpolated the bands from 8300 irreducible k-points. The sums over the Fermi surface are at 300 K, without spin–orbit coupling. The plasma frequency is Drude's, unscreened. All electrons are taken to have one mean free path λ, which isn't calculated. Correlations that make electrons heavier are left out.", "These are the figures of the magnetic order that is given, and can change much with that order.", "The remaining notes are on the crystal's structure and ground state.", "The magnetic orders were compared without spin–orbit coupling, which is strong on Rh, and can change which is lowest.", "r²SCAN can give a metal moments that are too large, or that the real one lacks, and can choose the wrong order."], "values": {"plasma_frequency_eV": 3.8, "rms_fermi_velocity_1e5_m_per_s": 3.6, "resistivity_times_mean_free_path_1e-16_ohm_m2": 13.7, "lowest_plasma_frequency_eV": 2.5, "highest_plasma_frequency_eV": 4.33, "resistivity_times_mean_free_path_along_best_axis_1e-16_ohm_m2": 11.0, "resistivity_times_mean_free_path_along_worst_axis_1e-16_ohm_m2": 25.0}, "structure": {"cell": {"a": 3.695, "b": 3.817, "c": 15.485}, "sites": [["Rh", "4i", 0, 0, 0.2498], ["Pt", "2a", 0, 0, 0], ["Pt", "4j", 0.5, 0, 0.3753], ["Cu", "2c", 0.5, 0.5, 0], ["Cu", "4j", 0.5, 0, 0.1238]], "relaxed_in": "r²SCAN", "starting_structure": "a calculated one from the Alexandria database"}, "ground_state": {"method": "r²SCAN", "program": "dft", "energy_above_hull_meV_per_atom": 65, "magnetic_order": "antiferromagnetic"}, "notes_on_the_results": {"notes": ["The plasma frequency is 4.33 eV along b, 4.28 along a and 2.50 along c, with a root mean square of 3.80. On their own k-mesh, these sums have 0.58 states per eV and atom at the Fermi level.", "The resistivity times λ is 11.0 × 10⁻¹⁶ Ω m² along a, 11.3 along b and 25.0 along c, with a harmonic mean of 13.7."]}, "run_times": {"this_property": ["r²SCAN single point with band energies, 62 runs (16 atoms, 400 k-points, spin-polarised): from 50 s (bands at 75 k-points) to 2.0 min (bands at 267 k-points) on 16 vCPUs, summing to 74 min.", "BoltzTraP2, band interpolation and Boltzmann transport, 4 runs (16 atoms, 34 bands): from 5 s (75 irreducible k-points) to 15 s (1,144 irreducible k-points) on 4 vCPUs (AMD EPYC), summing to 35 s.", "BoltzTraP2, band interpolation and Boltzmann transport, 2 runs (16 atoms, 34 bands): 49 s (3,173 irreducible k-points) and 4.5 min (8,300 irreducible k-points) on 32 vCPUs.", "Together these used 23 vCPU-hours."]}}